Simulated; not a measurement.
{"formula": "PbCm2Br2", "space_group": "P-3m1", "property": "effective masses", "method": {"name": "r²SCAN+rVV10 without spin–orbit coupling or phonons, as the bare bands' conductivity masses, averaged over each edge's carriers at 300 K", "program": "The DFT code and BoltzTraP2 26.3.1", "known_error": "We have no test on magnets or on f bands, whose masses depend strongly on the functional."}, "notes": ["A carrier's mass is the harmonic mean over directions.", "The distance to the next band is the least at one k-point, among the states within 0.1 eV of the edge.", "The masses are averaged over magnetic domains.", "The moments are held in their order, which a real crystal may have lost at 300 K. Another order, even of nearly the same energy, can halve or double a heavy mass.", "In reality an actinide's 5f bands are much changed by spin–orbit coupling and by correlation, which are left out, so the figures for any edge that is made of them are only a rough guide.", "The remaining notes are on the crystal's structure and ground state.", "Nearly all the compounds of Cm from which the hull is built are copies of like elements' compounds, so a missing competing phase is likelier than usual.", "The ground state's two gaps alone don't show whether spin–orbit coupling has inverted the bands.", "Without spin–orbit coupling, the gap in r²SCAN+rVV10 of a compound of Pb, Bi or Po can be far wider than the real one, as it is in PbTe and Bi₂Te₃.", "With spin–orbit coupling a gap in r²SCAN+rVV10 is usually too narrow, unless the bands are inverted, so it needn't be nearer the real one than the gap without.", "r²SCAN+rVV10 can choose the wrong magnetic order, or give one to a crystal that really has none."], "caution": "Some of these results are doubtful; see the notes after them.", "values": {"electron_mass_mₑ": 0.4, "electron_masses_by_direction_mₑ": {"in the ab plane": 0.32, "along c": 0.9}, "electron_density_of_states_mass_mₑ": 0.75, "effective_density_of_conduction_states_at_300_K_per_cm3": 1.6e+19, "distance_to_the_next_conduction_band_of_its_spin_eV": 0.0, "hole_mass_mₑ": 1.1, "hole_masses_by_direction_mₑ": {"in the ab plane": 0.73, "along c": 17}, "hole_density_of_states_mass_mₑ": 1.9, "effective_density_of_valence_states_at_300_K_per_cm3": 6.4e+19, "distance_to_the_next_valence_band_of_its_spin_eV": 0.0}, "structure": {"cell": {"a": 4.417, "c": 9.751}, "sites": [["Pb", "1a", 0, 0, 0], ["Cm", "2d", "1/3", "2/3", 0.1823], ["Br", "2d", "1/3", "2/3", 0.6492]], "relaxed_in": "r²SCAN+rVV10", "starting_structure": "a guess, made by putting other elements into another crystal's structure, with its cell estimated from like compounds, by learned potentials and a fit to DFT's volumes"}, "ground_state": {"method": "r²SCAN+rVV10", "program": "dft", "energy_above_hull_meV_per_atom": 53, "magnetic_order": "antiferromagnetic"}, "notes_on_the_results": {"notes": ["Spin–orbit coupling, which is left out, takes much of r²SCAN+rVV10's gap, so the real masses may be far from these, and even several times lighter.", "The magnetic cell is twice as large as the crystal's primitive cell. That folds the bands, so the next band can be the same one, brought from another wavevector."]}, "run_times": {"this_property": ["r²SCAN+rVV10 single point with band energies, 6 runs (10 atoms, 288 k-points, spin-polarised): from 44 s (bands at 257 k-points) to 2.2 min (bands at 255 k-points) on 16 vCPUs, summing to 7.7 min.", "BoltzTraP2, band interpolation and Boltzmann transport (10 atoms, 10 bands, 820 irreducible k-points): 26 s on 4 vCPUs (Intel Xeon).", "Together these used 2.1 vCPU-hours."]}}